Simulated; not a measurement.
{"what": "Modifying a surface, as before an etch: O replaced by 2 F, on a rearranged form of fluorinated hexagonal La₂O₃(0001), with F", "coverage": "3 exchanges in the cell, which is 2.5 per nm², or 1/3 for each (1×1) cell of the unreconstructed face", "series": "The coverage changes, through 1, 2, 3, 4 and 6 in the cell.", "method": "Plane-wave PAW DFT in our DFT code, with a smooth cutoff centred on 570 eV, a Γ-centred 2×2 mesh, a dipole correction, and Gaussian smearing of 0.02 eV, extrapolated to zero. Slabs and gases were relaxed in r²SCAN+rVV10. RPBE, rev-vdW-DF2 and HSE06 are single points on the r²SCAN+rVV10 structures and lattice, and of those only rev-vdW-DF2 has dispersion. The cell keeps the untreated lattice, so a modified layer can be strained. Energies have no zero-point, thermal or spin–orbit terms, and none is a barrier. Each slab's energy had a search for lower electronic states, spin-polarised ones included (a lighter one in HSE06). Each gas is the lowest of a few shapes, in each functional's own lowest spin, which needn't be the measured ground state.", "starting_surface": "La₃₆F₁₈O₄₅, over 120.3 Å². The slab was cut from the bulk crystal, with 2 layers of five planes, of which the lowest is held. Some of the top layer's O were each exchanged for two F, at places that were sought with the learned potential PET-MAD and ranked in r²SCAN+rVV10. That layer is an oxyfluoride, with about a quarter of the F below the surface. Its back is bare and relaxed. The ending has many forms. This is the lowest that a search found in this cell, and an adsorbate may bring about a lower one. All that, and any count in its name, describes the surface as it was first made. A further search with nothing added, on learned potentials and then in DFT, found a rearranged form, which is the start here. Its energy against the first, in eV a cell, is -5.70 in r²SCAN+rVV10, -5.58 in RPBE and -5.46 in rev-vdW-DF2. Back bonds broken: 10 La–O and 21 La–F. New ones: 32 La–F and 12 La–O. Atoms other than H, N, O, S and halogens that lie over 1.2 Å from the first places that they best match: 9 La (up to 2.3 Å). A real surface needn't have this form.", "search": "Basin hopping with short anneals, on the learned potentials PET-MAD-XS and PET-MAD-S (1.6), which have no spin, tried 10,272 structures, with the added atoms on the surface, in its bonds and beneath it. From the lowest, 400 more were tried on another learned potential. The lowest from a search that began on the surface as it was first made was a start and a candidate too. The surface's own atoms could move, but none was added or lost beyond the exchange, which fixes only the net composition. A structure didn't count if a molecule had come off, if two like added atoms had bonded, if one lay among the held atoms, or if it stood over 6 Å above the starting top. DFT calculated 21 of them and relaxed 21, with PET-MAD-S choosing the optimiser's steps. The lowest in this cell needn't be the real surface's form, nor one that it can reach.", "known_errors": "This surface's values haven't been checked against measurements. On elemental metals, r²SCAN+rVV10 overbound 14 measured adatoms by a mean 12% of their bonds (0.41 eV), and RPBE erred by 5%. Against nine measured enthalpies of reactions among main-group gases, the bare electronic energies were off by a mean 2% (0.16 eV) in r²SCAN+rVV10, 8% in RPBE, 5% in rev-vdW-DF2 and 2% in HSE06. Against four of tungsten's fluorides, which also lack spin–orbit coupling, r²SCAN+rVV10 overbound by a mean 7% (0.9 eV). Removal energies haven't been checked against measurements, and aren't etch rates. They can jump by several eV between coverages, with how well the hole heals. Of about 1,600 whose remaining atoms another calculation also reached, a fifth were over 10% lower with the rest in its lowest known form. RPBE's removal energies can be far below the others'. In one test each on Si, TiN and HfO₂, relaxing the slabs in RPBE at its own volume raised them by 1, 5 and 19% (up to 0.65 eV), which closed under a fifth of that difference. A second search, twice as hard and from another seed, ended over 0.05 eV a cell above or below the first in 3 of 78 plain overlayers, and in 33 of 76 rebuilt layers. Those 33 differed by a median 3% of the mean reaction energy (0.04 eV), and four by over 10%. On the same structures and one k-point, VASP differed from our DFT code by a mean 0.7% in both 173 reaction energies (0.01 eV) and 100 removal energies (0.03 eV). Lower structures can still have been missed. A rebuilt layer's shift of levels depends on the structure that its search ended in, which all the methods share. In 76 such layers a second search moved it by a mean 22% (0.24 eV) in r²SCAN+rVV10, and by up to 2 eV, with a change of sign. It moved 78 plain overlayers' shifts by a mean 4%, and seven of those by 0.05 to 0.5 eV.", "lowest_structure_in_r²SCAN+rVV10": "Back bonds broken in the cell, besides those of the atoms that were exchanged: 1 (1 of them to the starting surface's bridging OH, NHₓ or F). Added atoms that lie beneath a neighbour: 5.", "reaction_energies_eV (negative is downhill)": [{"reaction": "O(surface) + 2 HF(g) → 2 F(surface) + H₂O(g)", "mean_from_the_starting_surface": {"r²SCAN+rVV10": -2.36, "RPBE": -1.6, "rev-vdW-DF2": -2.05, "HSE06": -2.03}, "methods_on_its_sign": "they agree", "mean_from_2_to_3_in_the_cell": {"r²SCAN+rVV10": -2.74, "RPBE": -1.91, "rev-vdW-DF2": -2.41, "HSE06": -2.34}}, {"reaction": "O(surface) + F₂(g) → 2 F(surface) + 1/2 O₂(g)", "mean_from_the_starting_surface": {"r²SCAN+rVV10": -5.51, "RPBE": -4.64, "rev-vdW-DF2": -5.05, "HSE06": -5.23}, "methods_on_its_sign": "they agree"}], "taking_off_an_atom": {"about": "The energy to take one atom of the surface into the gas, alone or with ligands from within 5 Å. PET-MAD-S ranked up to 12 unlike atoms that have enough within that reach, mostly with only their own and the nearest others, and DFT relaxed what the easiest of those left behind. That had no further search, so each value is an upper bound on its reaction's energy in this cell. A lone atom was taken from a modified site. Bonds and moves are net changes, since a like atom can drop into the hole. Only these products were tried.", "from_this_surface": [{"leaves_as": "LaF₃(g)", "its_unpaired_electrons_in_r²SCAN+rVV10": 0, "energy_eV": {"r²SCAN+rVV10": 5.26, "RPBE": 1.62, "rev-vdW-DF2": 4.24, "HSE06": 3.57}, "methods_on_the_sign": "they agree", "bonds_cut": {"La–F": 11, "La–O": 1}, "net_bonds_gained_by_the_rest": {"La–F": 1}, "its_ligands": "It had 3 of its 3 ligands already.", "atoms_tried": 9, "largest_move_of_the_rest_Å": 1.6}]}, "the_modified_layer": {"about": "All in r²SCAN+rVV10, as means over each group. For the surface's own atoms, two numbers are the values before and after the modification. Bonds are judged by distance. A back bond joins two of the starting surface's atoms, other than H and terminal groups, and counts as broken once it's 25% longer or another atom has gone into it. ICOHP (more negative for a stronger covalent bond, and not a bond energy) and the bond order ICOBI come from our DFT code's own, still provisional projection, and compare only between bonds of the same elements. Bader's charges are left out where their basins are in doubt. Löwdin's depend on the projection, and show only trends. The starting surface already has atoms like the added ones, so which count as added, here and in the structure, goes only by matching their places, and differs from the net change. That also counts any contact that has only slipped across our limit for a bond, with hardly a move.", "added_atoms": [{"atoms": "4 F, bonded to 3 La, with at least one of those over 0.6 Å above it", "height_over_those_Å": -0.28, "Bader_charge_e": -0.81, "Löwdin_charge_e": -0.44, "F–La": {"length_Å": 2.502, "range_Å": [2.35, 2.83], "ICOHP_eV": -2.52, "ICOBI": 0.28}}, {"atoms": "1 F, bonded to 4 La, with at least one of those over 0.6 Å above it", "height_over_those_Å": 0.03, "Bader_charge_e": -0.82, "Löwdin_charge_e": -0.44, "F–La": {"length_Å": 2.571, "range_Å": [2.42, 2.75], "ICOHP_eV": -2.14, "ICOBI": 0.23}}, {"atoms": "1 F, bonded to 3 La", "height_over_those_Å": 0.94, "Bader_charge_e": -0.79, "Löwdin_charge_e": -0.43, "F–La": {"length_Å": 2.436, "ICOHP_eV": -2.83, "ICOBI": 0.32}}], "net_change_in_the_count_of_F_atoms, by_their_bonds_to_atoms_other_than_H": {"F with 2": 1, "F with 3": 4, "F with 4": 1}, "lowest_and_highest_added_atom_over_the_starting_top_Å": [-2.38, -0.09], "mean_distance_to_the_nearest_like_added_atom_Å": {"F": 2.73}, "the_surface's_atoms": [{"atoms": "5 La, bonded to 1 F of the added atoms", "rise_Å": 0.04, "Bader_charge_e": [2.21, 2.23], "change_of_Löwdin_charge_e": 0.03, "back_bonds_an_atom": {"before": 7.2, "kept": 6.2, "lost_in_the_exchange": 1.0}, "kept_back_bonds": {"to": "F, O", "length_Å": [2.457, 2.42], "ICOHP_eV": [-3.05, -3.36], "ICOBI": [0.39, 0.429]}}, {"atoms": "2 La, bonded to 3 F of the added atoms", "rise_Å": 0.07, "Bader_charge_e": [2.2, 2.24], "change_of_Löwdin_charge_e": 0.06, "back_bonds_an_atom": {"before": 7.5, "kept": 6.0, "broken": 0.5, "lost_in_the_exchange": 1.0}, "kept_back_bonds": {"to": "F, O", "length_Å": [2.443, 2.516], "ICOHP_eV": [-3.14, -2.78], "ICOBI": [0.403, 0.364]}}, {"atoms": "2 La, bonded to 4 F of the added atoms", "rise_Å": 0.13, "Bader_charge_e": [2.22, 2.32], "change_of_Löwdin_charge_e": 0.11, "back_bonds_an_atom": {"before": 7.0, "kept": 5.0, "lost_in_the_exchange": 2.0}, "kept_back_bonds": {"to": "F, O", "length_Å": [2.48, 2.519], "ICOHP_eV": [-2.81, -2.6], "ICOBI": [0.346, 0.318]}}], "broken_back_bonds_in_the_cell": 1}, "levels_eV": {"about": "The edges are the highest filled and lowest empty levels on the mesh, from the vacuum over the top face. The whole slab's are often states of its untreated back, so the upper half's take only levels with a third or more of their weight above about the starting slab's middle, and can jump by 1 eV or more as a level crosses that share. They are a thin slab's, which may be surface states, and aren't the bulk's ionisation energy or electron affinity.", "edges": {"r²SCAN+rVV10": {"before": {"whole_slab": [-5.61, -1.07], "upper_half": [-6.32, -1.07]}, "after": {"whole_slab": [-5.76, -1.28], "upper_half": [-6.61, -1.28]}}, "HSE06": {"before": {"whole_slab": [-6.22, -0.87], "upper_half": [-7.08, -0.87]}, "after": {"whole_slab": [-6.38, -0.97], "upper_half": [-7.28, -0.97]}}}, "rise_of_the_vacuum_level_over_the_held_atoms'_potential": {"r²SCAN+rVV10": 0.17, "RPBE": 0.17, "rev-vdW-DF2": 0.17, "HSE06": 0.18}}, "other_structures": {"others_that_r²SCAN+rVV10_relaxed_to_within_0.01_to_0.2_eV_a_cell": 7, "some_with_other_sites_or_bonds (which needn't be the next lowest)": [{"r²SCAN+rVV10_energy_above_this_one_eV_a_cell": 0.15, "added_atoms": "3 F bonded to 2 La; 3 F bonded to 4 La, with at least one of those over 0.6 Å above it. Broken bonds of the surface's own: 4. New ones: 4."}, {"r²SCAN+rVV10_energy_above_this_one_eV_a_cell": 1.47, "added_atoms": "6 F bonded to 3 La. Broken bonds of the surface's own: 0."}]}, "structure": {"about": "Relaxed in r²SCAN+rVV10, in Cartesian Å, and without its 45 deepest atoms.", "cell": [[11.786, 0.0, 0.0], [-5.893, 10.207, 0.0], [0.0, 0.0, 31.0]], "added": ["F 3.87 2.34 13.22", "F -0.01 9.00 11.52", "F 5.99 5.74 11.38", "F 3.94 3.97 11.06", "F 5.28 1.43 10.99", "F 2.52 1.46 10.93"], "others": ["F 4.45 4.98 13.55", "F 1.75 0.94 13.48", "F 6.08 0.96 13.46", "F -0.01 4.51 13.43", "F -1.92 8.01 13.36", "F 9.82 1.08 13.36", "F 7.77 4.57 13.31", "F 1.94 7.98 13.29", "F 5.86 7.88 13.24", "La 3.82 0.07 12.31", "La 5.88 3.32 12.31", "La -0.01 6.70 12.31", "La -3.85 6.86 12.27", "La 9.81 3.40 12.25", "La 1.89 3.37 12.22", "La 7.92 0.07 12.21", "La 3.85 6.80 12.21", "La -5.89 10.20 12.16", "O 1.87 5.68 11.63", "O -1.95 5.68 11.57", "O 7.93 2.28 11.56", "O -3.91 8.99 11.56", "O -0.09 2.30 11.53", "O 3.91 9.06 11.45", "F 0.00 6.85 9.86", "F 7.85 6.78 9.83", "F -1.94 9.94 9.81", "F 1.90 10.18 9.81", "F 3.94 6.76 9.81", "F 6.06 3.52 9.80", "F 9.81 3.42 9.79", "F -5.88 10.20 9.77", "F 1.82 3.51 9.75", "La 3.93 2.27 8.80", "La 3.92 9.07 8.71", "La 7.84 2.27 8.71", "La 0.00 2.27 8.70", "La -3.92 9.08 8.70", "La -1.97 5.67 8.69", "La 1.96 5.66 8.68", "La 5.89 5.65 8.64", "La -0.02 9.08 8.63", "O 9.81 1.12 8.06", "O 5.88 7.94 8.04", "O 1.99 1.14 8.03", "O 1.97 7.94 8.03", "O 5.87 1.15 8.02", "O 3.92 4.51 8.02", "O -0.02 4.56 8.02", "O 7.87 4.54 8.00", "O -1.97 7.91 7.99"]}, "run_times": ["r²SCAN+rVV10 relaxation of the starting surface in our DFT code, with other functionals' single points, 2 runs (99 atoms): 763 to 1,169 s each on 16 vCPUs (AMD EPYC, Intel Xeon).", "r²SCAN+rVV10 relaxations of a gas in our DFT code, with other functionals' single points, 5 runs (2 to 4 atoms): 143 to 1,851 s each on 8 vCPUs (AMD EPYC, Intel Xeon).", "relaxations with the treatment undone, on the learned potential PET-MAD-S (1.6): 122 s on 16 vCPUs (Intel Xeon 6975P-C).", "HSE06 single points in our DFT code, from r²SCAN+rVV10's states, 2 runs (99 to 102 atoms): 49 to 104 s each on one H100.", "basin hopping on the learned potentials PET-MAD-XS and PET-MAD-S (1.6), 2 runs (102 atoms): 1,280 to 1,286 s each on 16 vCPUs (AMD EPYC, Intel Xeon).", "random changes to structures, with no calculation, 2 runs: 6 to 7 s each on 4 vCPUs (AMD EPYC, Intel Xeon).", "relaxations with a learned potential, and not DFT, 2 runs (102 atoms): 9 to 13 s each on one shared H100.", "r²SCAN+rVV10 relaxations of a coverage's candidates in our DFT code, with other functionals' single points (102 atoms): 6,425 s on 16 vCPUs (AMD EPYC 9755).", "r²SCAN+rVV10 relaxations of the surfaces that products leave behind, in our DFT code, with other functionals' single points (98 atoms): 731 s on 16 vCPUs (AMD EPYC)."]}